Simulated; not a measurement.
{"capacitor": "A film of wurtzite GaN (0001), 8 cation planes thick, at the polar bulk's lattice, between B-ended TiB₂(0001) electrodes", "model": "It's a periodic stack at 0 K, which starts as one domain with abrupt, coherent interfaces, though the search may move their outermost anions. One slab of the electrode joins the film's top to the next image's bottom, which shorts the capacitor. The cell's area is 8.8 Å², each plane has 1 of the film's cations, and the electrodes are strained onto it. Unless a change is named, the film starts stoichiometric, in whole bilayers. Polarisation is counted from the flat, layered form's, so it points to the metal-polar face.", "method": "Plane-wave PAW DFT in VASP 6.6.1 at 520 eV, with 16 irreducible k-points, Gaussian smearing of 0.15 eV and no spin. For each face the learned potential PET-MAD proposed structures, from a basin-hopping search of the registry and the outermost atoms' places, at one orientation of the electrode. Where it found several low ones, they were ranked by three DFT steps each, in a film of 6 cation planes whose middle was held as in the bulk. The whole stack's atoms and its third cell vector were then relaxed in r²SCAN+rVV10, with PET-MAD proposing the steps. Every other method is a single point on that structure. A barrier is the distance from the Fermi level to the film's band edge, extrapolated to its outermost cations along the straight line of the electrostatic potential at its middle's atoms, whose slope is the field. In a polar (001) fluorite that line is fitted with a tail from each face, which falls to 31% a plane, so its field is the one that the middle would have without the faces' distortions. r²SCAN+rVV10's edges are those of a crystal that repeats the film's middle, on a Γ-centred mesh and without spin–orbit coupling. Each other method's edges are those, moved by its difference from r²SCAN+rVV10 in the bulk. r²SCAN+rVV10, PBEsol, LDA and RPBE, whose gaps are too small, are each self-consistent in the whole stack. The values with HSE06's edges keep r²SCAN+rVV10's potential and Fermi level in the stack. The polarisation is the Berry phase of the crystal that repeats the middle, and the displacement field adds the electrons' response to the film's field, by PBEsol's optical permittivity. A layer's offset is null where it lacks a fifth or more of the bulk's anions. A contact is a pair within 1.2 times the sum of its covalent radii, and isn't a bond where anions lie between two metals.", "known_errors": "These ideal interfaces miss our marks against measured ones, which are rough, oxidised and full of defects. Our 52 barriers with HSE06's edges are a mean of 0.6 eV (28%) off, counting three that we couldn't calculate as wholly wrong, and their changes between electrodes 0.47 eV (94%), with 71% of signs right. In GaN the Fermi level always came out too near the valence band, by up to 1.2 eV. In our own tests, HSE06 in the whole stack differed from its edges alone by a mean of 0.15 eV, and by up to 0.7 (25%). An electrode twice as thick moved two stacks' barriers by up to 0.07 eV (3%), and Quantum ESPRESSO matched VASP's PBEsol barriers to a mean of 0.01 eV (under 1%). The barriers' changes on switching also miss our mark. Eight are a mean of 0.7 eV (130%) from measured ones, which is worse than guessing no change. SrRuO₃'s screening length on BaTiO₃ is 2.1 and 3.4 times two measured ones. An electrode twice as thick moved two stacks' changes by 0.05 eV (14 and 10%). Faces of nearly the same energy can have very different barriers, and the search can miss a lower one. Between HfO₂, Hf₀.₅Zr₀.₅O₂ and ZrO₂ on one electrode, beyond the usual shift between those films, 30% of the barriers differed by over 0.25 eV (14% of their mean), and the worst by 2.5 eV, which can reverse the change on switching. So such a difference may come from the face that was found, and not from the film or electrode.", "numerical_checks": "The relaxation took 5 DFT points, and left a largest force of 0.030 eV/Å. A single point with spin ended with no moment over 0.05 µB. A finer k-mesh moves PBEsol's barriers by up to 0.037 eV (2.0% of its gap), and the voltage across the film from 1.333 to 1.377 V (by 3%).", "doubts": ["The electrode is strained by up to 5.2%.", "Some of these results are doubtful; see the notes after them."], "the_film's_bulk": {"lattice": "stress-free", "atoms_in_its_cell": 4, "that_cell's_r²SCAN+rVV10_edges_A": [3.181, 3.181, 5.181], "angles_deg": [90.0, 90.0, 120.0], "gaps_eV": {"r²SCAN+rVV10": 2.32, "PBEsol": 1.91, "LDA": 1.96, "RPBE": 2.01, "TASK": 3.0, "HSE06": 3.25}, "the_polar_phase's_r²SCAN+rVV10_polarisation_across_the_film_uC_per_cm2": 133.9, "its_PBEsol_optical_permittivity": 5.9}, "the_electrodes": {"crystal": "AlB₂-type TiB₂", "face": "B-ended TiB₂(0001)", "r²SCAN+rVV10_bulk_a_b_c_A": [3.023, 3.023, 3.215], "principal_strains_to_fit_the_film_percent": [5.2, 5.2], "atomic_planes": 7, "atoms_in_its_first_plane": {"B": 2}}, "on_switching": {"about": "The downward state is the upward one inverted. Each polarity has its own lowest interfaces, so these include any change in their bonding or registry, which a real electrode may not follow. The effective screening length is ε₀ times the barrier's change over the displacement field's, and is negative where that bonding outweighs the imperfect screening.", "either_electrode": {"electron_barrier_with_the_polarisation_pointing_away_less_towards_it_eV": {"r²SCAN+rVV10": -1.44, "PBEsol": -1.33, "LDA": -1.32, "RPBE": -1.36, "the_methods_agree_in_sign": "yes", "PBEsol_on_a_finer_k-mesh": -1.38}, "r²SCAN+rVV10_effective_screening_length_A": -0.045}}, "polarised_upwards": {"outcome": "It stays polar, with 102% of the bulk's polarisation across its middle.", "between_the_outermost_cation_planes_A": 18.18, "barriers_at_the_bottom_and_top_eV": {"HSE06's edges on r²SCAN+rVV10's line-up": {"for_electrons": [0.28, 1.73], "for_holes": [2.94, 1.49]}, "r²SCAN+rVV10": {"for_electrons": [-0.09, 1.35], "for_holes": [2.37, 0.93]}, "PBEsol": {"for_electrons": [-0.23, 1.1], "for_holes": [2.1, 0.77]}, "LDA": {"for_electrons": [-0.16, 1.16], "for_holes": [2.09, 0.77]}, "RPBE": {"for_electrons": [-0.18, 1.18], "for_holes": [2.16, 0.8]}, "PBEsol_on_a_finer_k-mesh": {"for_electrons": [-0.23, 1.14], "for_holes": [2.11, 0.73]}}, "upward_field_in_the_film_MV_per_cm": {"r²SCAN+rVV10": 7.9, "PBEsol": 7.3, "LDA": 7.3, "RPBE": 7.5}, "r²SCAN+rVV10_in_the_middle": {"upward_polarisation_of_its_structure_at_no_field_uC_per_cm2": 137.1, "upward_displacement_field_uC_per_cm2": 141.3, "strain_across_the_film_percent": 0.1}, "r²SCAN+rVV10_cation_planes_from_the_bottom": {"height_A": [0.0, 2.59, 5.18, 7.77, 10.37, 12.96, 15.56, 18.18], "cations'_offset_above_their_layer's_anions_A": [0.66, 0.66, 0.66, 0.65, 0.66, 0.66, 0.66, 0.68], "that_offset_in_the_bulk_A": [0.64, 0.64, 0.64, 0.64, 0.64, 0.64, 0.64, 0.64], "states_at_the_Fermi_level_per_eV_and_cation": [0.0058, 0.00049, 9.2e-05, 5.8e-05, 0.00016, 0.0008, 0.0043, 0.018], "cations'_mean_Bader_charge_e": [1.62, 1.61, 1.62, 1.62, 1.62, 1.62, 1.62, 1.44]}, "r²SCAN+rVV10_interfaces": {"bottom": {"outermost_cations_to_the_electrode's_first_plane_A": 2.47, "that_plane's_buckling_A": 0.46, "outermost_non-metals'_heights_beyond_those_cations_A": {"N": [0.66]}, "contacts_from_the_film_to_the_electrode": [{"pair": "N–B", "per_nm2": 11.4, "shortest_and_mean_A": [1.58, 1.58]}], "Bader_charge_of_the_electrode's_nearer_half_e_per_nm2": 6.11, "outermost_non-metals'_mean_Bader_charges_e": {"N": -1.74}, "search": "Of 192 structures relaxed on PET-MAD, no other was distinct and low enough to try in DFT."}, "top": {"outermost_cations_to_the_electrode's_first_plane_A": 2.22, "that_plane's_buckling_A": 0.05, "outermost_non-metals'_heights_beyond_those_cations_A": {"N": [-0.68]}, "contacts_from_the_film_to_the_electrode": [{"pair": "Ga–B", "per_nm2": 11.4, "shortest_and_mean_A": [2.19, 2.19]}], "Bader_charge_of_the_electrode's_nearer_half_e_per_nm2": -2.96, "outermost_non-metals'_mean_Bader_charges_e": {"N": -1.59}, "search": "PET-MAD relaxed 192 structures, and DFT tried 2. In J/m² over the chosen one they had 0.00, 0.28 in r²SCAN+rVV10, roughly, and 0.00, 0.23 on PET-MAD."}}, "r²SCAN+rVV10_structure": {"formula": "Ga8N8B8Ti3", "cell_A": [[3.181, 0.0, 0.0], [-1.591, 2.755, 0.0], [-0.037, -0.007, 32.128]], "atoms_x_y_z_A": "B 1.59 0.92 -5.52; B 0.00 1.84 -5.51; Ti 3.18 0.00 -3.88; B 1.59 0.92 -2.70; B 0.00 1.84 -2.24; N -0.01 1.83 -0.66; Ga 1.59 2.75 0.00; N 1.59 2.74 1.94; Ga 1.59 0.91 2.59; N 1.59 0.91 4.53; Ga 1.59 2.75 5.18; N 1.58 2.75 7.12; Ga 1.58 0.91 7.77; N 1.58 0.91 9.71; Ga 1.58 2.75 10.37; N 1.58 2.75 12.31; Ga 1.58 0.92 12.96; N 1.58 0.92 14.90; Ga 1.58 2.75 15.56; N 1.59 2.75 17.50; Ga 1.59 0.92 18.18; B 1.56 0.92 20.37; B -0.04 1.83 20.42; Ti 1.55 2.75 21.92; B -0.04 1.83 23.48; B 1.56 0.91 23.48; Ti 1.56 2.75 25.05"}}, "notes_on_the_results": {"doubts": ["In this stack, in r²SCAN+rVV10 a band edge at a face is within 0.3 eV of the Fermi level or past it, so carriers may spill into the film and screen it more than they would with the true gap."]}, "run_times": ["r²SCAN+rVV10 relaxation of the film's bulk crystal in VASP (4 atoms): 376 s on 32 vCPUs (AMD EPYC).", "r²SCAN+rVV10, PBEsol, LDA, RPBE, TASK band edges of the film's bulk crystal in VASP (4 atoms): 32 s on 32 vCPUs (AMD EPYC).", "HSE06 band edges of the film's bulk crystal in VASP (4 atoms): 191 s on 32 vCPUs (AMD EPYC).", "r²SCAN+rVV10 Berry phases and PBEsol optical permittivity of the film's bulk crystal in VASP (4 atoms): 230 s on 32 vCPUs (AMD EPYC).", "r²SCAN+rVV10 relaxation of an electrode's bulk crystal in VASP (3 atoms): 195 s on 16 vCPUs (AMD EPYC).", "search for an interface's structure with the learned potential PET-MAD, 2 runs (19 atoms): 88 to 114 s each on 32 vCPUs (AMD EPYC, Intel Xeon).", "first relaxation of a capacitor with the learned potential PET-MAD, 3 runs (23 to 27 atoms): 12 to 18 s each on 8 vCPUs (AMD EPYC, Intel Xeon).", "r²SCAN+rVV10 relaxation of a capacitor in VASP, with steps from PET-MAD, 3 runs (23 to 27 atoms): 452 to 852 s each on 32 vCPUs (AMD EPYC, Intel Xeon).", "r²SCAN+rVV10 single point of a capacitor in VASP, with Bader charges by critic2 (27 atoms): 391 s on 32 vCPUs (AMD EPYC).", "PBEsol, LDA, RPBE single points of a capacitor in VASP (27 atoms): 171 s on 32 vCPUs (AMD EPYC).", "PBEsol single point of a capacitor in VASP (27 atoms): 176 s on 32 vCPUs (AMD EPYC).", "r²SCAN+rVV10 single point of a capacitor with spin in VASP (27 atoms): 338 s on 32 vCPUs (Intel Xeon).", "single points of a capacitor in VASP, with no result: 251 s on 32 vCPUs (Intel Xeon).", "r²SCAN+rVV10 band edges and Berry phase of a crystal that repeats the film's middle in VASP (4 atoms): 55 s on 32 vCPUs (Intel Xeon)."]}